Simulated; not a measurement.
{"formula": "Ca2Ag2Sn3", "space_group": "Cmcm", "property": "plasma frequency and Fermi velocity", "method": {"name": "r²SCAN", "program": "The DFT code and BoltzTraP2 26.3.1", "known_error": "In our tests on 28 metals, its plasma frequencies missed the measured ones by 13% in the median and were mostly too high, most of all in the magnets Fe and FeSn, at 1.7 and 2.6 times the measured."}, "notes": ["BoltzTraP2 interpolated the bands from 275 irreducible k-points. The sums over the Fermi surface are at 300 K, without spin–orbit coupling. The plasma frequency is Drude's, unscreened. All electrons are taken to have one mean free path λ, which isn't calculated. Correlations that make electrons heavier are left out.", "The remaining notes are on the crystal's structure and ground state.", "r²SCAN puts grey tin, the reference for Sn, about 0.1 eV per atom too far below white tin, the metal (against the real difference in Mehl et al., arXiv:2010.07168). So a metal's formation energy can be about 0.1 eV too high for each Sn atom, as our fit to measured intermetallics also finds, with a wide scatter. That changes its energy above the hull only where elemental Sn is a competing phase."], "structure": {"cell": {"a": 4.683, "b": 20.311, "c": 7.537}, "sites": [["Ca", "4c", 0, 0.0522, 0.25], ["Ca", "4c", 0, 0.8404, 0.25], ["Ag", "8f", 0, 0.3054, 0.5553], ["Sn", "4c", 0, 0.2225, 0.25], ["Sn", "8f", 0, 0.4347, 0.0625]], "relaxed_in": "r²SCAN", "starting_structure": "a calculated one from the Alexandria database"}, "values": {"plasma_frequency_eV": 3.59, "rms_fermi_velocity_1e5_m_per_s": 5.96, "resistivity_times_mean_free_path_1e-16_ohm_m2": 24.6, "lowest_plasma_frequency_eV": 2.69, "highest_plasma_frequency_eV": 4.54, "resistivity_times_mean_free_path_along_best_axis_1e-16_ohm_m2": 15.6, "resistivity_times_mean_free_path_along_worst_axis_1e-16_ohm_m2": 45.7}, "ground_state": {"method": "r²SCAN", "program": "dft", "energy_above_hull_meV_per_atom": 30, "magnetic_order": "none"}, "notes_on_the_results": {"notes": ["The plasma frequency is 4.54 eV along a, 3.28 along b and 2.69 along c, with a root mean square of 3.59. On their own k-mesh, these sums have 0.35 states per eV and atom at the Fermi level.", "The resistivity times λ is 15.6 × 10⁻¹⁶ Ω m² along a, 27.9 along b and 45.7 along c, with a harmonic mean of 24.6."]}, "run_times": {"this_property": ["r²SCAN single point with band energies, 5 runs (14 atoms, 120 k-points): from 14 s (bands at 51 k-points) to 56 s (bands at 320 k-points) on 16 vCPUs (AMD EPYC), summing to 3.1 min.", "BoltzTraP2, band interpolation and Boltzmann transport, 3 runs (14 atoms, 6 bands): from 4 s (51 irreducible k-points) to 5 s (275 irreducible k-points) on 4 vCPUs (AMD EPYC), summing to 13 s.", "Together these used 50 vCPU-minutes."]}}